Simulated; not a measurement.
{"formula": "MoRh5Ga4", "space_group": "P4/mmm", "property": "electric field gradients and quadrupole couplings", "method": {"name": "r²SCAN", "program": "dft", "known_error": "In our tests on 74 crystals, 83 quadrupole couplings of various elements lay typically 10% from the measured ones, and within 25% four times in five, though small ones can be far off."}, "notes": ["The gradients are for atoms at rest. Vzz is the tensor's principal value of largest size. A coupling is the size of eQVzz/h, for the isotope's tabulated quadrupole moment Q (Stone, IAEA, INDC(NDS)-0833, 2021). A site's number counts its element's sites in the structure's order."], "caution": "Some of these results are doubtful; see the notes after them.", "values": {"sites": {"Mo": {"Vzz_1e21_V_per_m2": 3.52, "asymmetry": 0.0, "isotope": "95Mo", "quadrupole_coupling_size_MHz": 1.87, "highest_NQR_line_MHz": 0.562}, "Rh1": {"Vzz_1e21_V_per_m2": 4.78, "asymmetry": 0.0}, "Rh2": {"Vzz_1e21_V_per_m2": -0.26, "asymmetry": 0.0}, "Rh3": {"Vzz_1e21_V_per_m2": 4.12, "asymmetry": 0.0}, "Ga1": {"Vzz_1e21_V_per_m2": -1.9, "asymmetry": 0.0, "Vzz_axis": "along c", "isotope": "69Ga", "quadrupole_coupling_size_MHz": 7.85, "highest_NQR_line_MHz": 3.92}, "Ga2": {"Vzz_1e21_V_per_m2": -1.39, "asymmetry": 0.0, "Vzz_axis": "along c", "isotope": "69Ga", "quadrupole_coupling_size_MHz": 5.77, "highest_NQR_line_MHz": 2.88}}}, "structure": {"cell": {"a": 2.893, "c": 16.377}, "sites": [["Mo", "1a", 0, 0, 0], ["Rh", "1d", 0.5, 0.5, 0.5], ["Rh", "2h", 0.5, 0.5, 0.1124], ["Rh", "2h", 0.5, 0.5, 0.3063], ["Ga", "2g", 0, 0, 0.2086], ["Ga", "2g", 0, 0, 0.4031]], "relaxed_in": "r²SCAN", "starting_structure": "a calculated one from the Alexandria database"}, "ground_state": {"method": "r²SCAN", "program": "dft", "energy_above_hull_meV_per_atom": 20, "magnetic_order": "none"}, "notes_on_the_results": {"notes": ["By Löwdin's projections, Ga1's p orbital along the axis of Vzz holds 0.79 electrons, and the two across it 0.72 each on average; Ga2's p orbital along the axis of Vzz holds 0.74 electrons, and the two across it 0.71 each on average. These counts move charge from anions to cations, so they compare only between sites with like neighbours, and to about 0.03 electron. In our tests an imbalance of under 0.2 electron followed the gradient poorly.", "At Mo, Rh1, Rh2 and Rh3, a coarser mesh of k-points may change the gradient by up to a quarter, or by 0.04 × 10²¹ V/m² where it is small."]}, "run_times": {"this_property": ["r²SCAN single point with electric field gradients, 2 runs (10 atoms): 12 s (1,452 k-points) and 21 s (2,904 k-points) on 16 vCPUs (AMD EPYC).", "r²SCAN single point (10 atoms, 676 k-points): 27 s on 4 vCPUs (AMD EPYC).", "Together these used 11 vCPU-minutes."]}}